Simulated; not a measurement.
{"formula": "C17H14Cl2O4", "space_group": "P-1", "property": "relaxed structure and formation energy", "method": {"name": "r²SCAN+rVV10", "program": "dft", "known_error": "On molecular and organic crystals with hydrogen in our tests, none with a Hubbard U, it put 14 formation energies 0.1 eV per atom below their measured enthalpies, and made volumes 5% too small, on average. Its competing phases and elements may have used any of our builds. Put on one zero, their energies agreed within 0.13 meV per atom in nine of ten, but about one magnetic run in fifty ended in another state."}, "notes": ["The hull is built from a list of measured and predicted phases of these elements, in the same method. Most of those were relaxed by a learned potential and then loosely by DFT, which in a few left the potential's cell as it was.", "The formation energy leaves out zero-point energy, which matters with so much hydrogen.", "The cohesive energy is relative to free atoms, and not to free molecules.", "An organic compound can lie far above the hull and still keep, since its bonds change only over high barriers.", "The groups are judged by their atoms' distances, and leave out bonds to metals.", "A label such as C1 counts that element's sites, in the structure's order.", "The formation energy is relative to graphite, H₂ molecules, O₂ molecules and Cl₂ molecules.", "Our list of phases has no other structure of this formula, so none was compared.", "In a crystal of molecules, the gap in r²SCAN+rVV10 was typically 35 to 45% narrower than by G₀W₀ in our tests."], "values": {"formation_energy_eV_per_atom": -0.238, "energy_above_hull_meV_per_atom": 235, "cohesive_energy_eV_per_atom": 5.04, "band_gap_eV": 4.15, "gap_is_direct": false, "least_direct_gap_eV": 4.19, "density_g_per_cm3": 1.54, "volume_Å3_per_atom": 10.3, "magnetic_order": "none", "covalent_groups_of_non_metals_per_formula_unit": {"C17H14Cl2O4": 1}, "dimensions_of_bonding": 0, "is_polar": false, "nearest_neighbours_Å": {"C–H": 1.08, "C–O": 1.19, "C–C": 1.38, "C–Cl": 1.75}, "neighbours": {"C1 and C9": "2 C at 1.38 Å and 1 O at 1.41 to 1.42 Å", "C2, C4, C6, C7, C8, C10, C13 and C16": "1 H at 1.08 to 1.09 Å and 2 C at 1.38 to 1.40 Å (C–C–C 118 to 121°)", "C3 and C5": "2 O at 1.19 to 1.33 Å (129° apart) and 1 Cl at 1.75 to 1.76 Å", "C11 and C12": "3 C at 1.39 to 1.53 Å", "C14 and C17": "3 H at 1.09 Å and 1 C at 1.54 Å", "C15": "4 C (2 at 1.53 and 2 at 1.54 Å)", "H1, H2, H3, H4, H5, H6, H7, H8, H9, H10, H11, H12, H13 and H14": "1 C at 1.08 to 1.09 Å", "O1 and O3": "1 C at 1.19 Å", "O2 and O4": "2 C at 1.32 to 1.42 Å (117° apart)", "Cl1 and Cl2": "1 C at 1.75 to 1.76 Å"}, "lowest_mixture_of_other_formulas": [{"formula": "C", "share_of_atoms": 0.432}, {"formula": "(H3O)Cl·2H2O", "space_group": "Cc", "share_of_atoms": 0.297, "formation_energy_eV_per_atom": -1.036, "structure_is_from": "the Materials Project"}, {"formula": "CH4", "space_group": "I-43m", "share_of_atoms": 0.135, "formation_energy_eV_per_atom": -0.258, "structure_is_from": "the Materials Project"}, {"formula": "(H3O)Cl", "space_group": "R3m", "share_of_atoms": 0.135, "formation_energy_eV_per_atom": -0.969, "structure_is_from": "the Materials Project"}], "energy_above_that_mixture_meV_per_atom": 235}, "structure": {"cell": {"a": 8.158, "b": 8.243, "c": 11.901, "alpha": 96.17, "beta": 105.11, "gamma": 95.36}, "sites": [["C", "2i", 0.0209, 0.2904, 0.3509], ["C", "2i", 0.0356, 0.458, 0.347], ["C", "2i", 0.1227, 0.8358, 0.5289], ["C", "2i", 0.1413, 0.1943, 0.3288], ["C", "2i", 0.1582, 0.0864, 0.9469], ["C", "2i", 0.1761, 0.53, 0.3168], ["C", "2i", 0.1903, 0.6849, 0.9854], ["C", "2i", 0.2509, 0.5833, 0.0686], ["C", "2i", 0.2663, 0.8462, 0.0039], ["C", "2i", 0.281, 0.2692, 0.299], ["C", "2i", 0.2992, 0.4367, 0.2904], ["C", "2i", 0.3848, 0.6412, 0.1695], ["C", "2i", 0.4001, 0.9079, 0.1016], ["C", "2i", 0.4212, 0.3906, 0.6299], ["C", "2i", 0.4501, 0.5222, 0.2563], ["C", "2i", 0.4581, 0.8043, 0.1844], ["C", "2i", 0.4582, 0.5993, 0.805], ["H", "2i", 0.0621, 0.4709, 0.635], ["H", "2i", 0.0861, 0.6409, 0.9075], ["H", "2i", 0.1243, 0.0633, 0.3321], ["H", "2i", 0.1879, 0.6607, 0.3108], ["H", "2i", 0.1922, 0.4564, 0.0548], ["H", "2i", 0.3075, 0.329, 0.6471], ["H", "2i", 0.3731, 0.1927, 0.2789], ["H", "2i", 0.3562, 0.5305, 0.8308], ["H", "2i", 0.3802, 0.4811, 0.5711], ["H", "2i", 0.3999, 0.6842, 0.7467], ["H", "2i", 0.4587, 0.0342, 0.1135], ["H", "2i", 0.4372, 0.1466, 0.7394], ["H", "2i", 0.4545, 0.3302, 0.1156], ["H", "2i", 0.4777, 0.2994, 0.5835], ["O", "2i", 0.0016, 0.8295, 0.4464], ["O", "2i", 0.1325, 0.7842, 0.6315], ["O", "2i", 0.1473, 0.1406, 0.0411], ["O", "2i", 0.2089, 0.9443, 0.9146], ["Cl", "2i", 0.1067, 0.1915, 0.8244], ["Cl", "2i", 0.3302, 0.9189, 0.5302]], "relaxed_in": "r²SCAN+rVV10", "before_relaxation": {"source": "a measured one from the Crystallography Open Database", "space_group": "P-1", "cell": {"a": 8.26, "b": 8.394, "c": 12.045, "alpha": 94.45, "beta": 105.43, "gamma": 96.17}, "sites": [["C", "2i", 0.0202, 0.292, 0.3475], ["C", "2i", 0.0346, 0.4554, 0.3446], ["C", "2i", 0.1229, 0.832, 0.5313], ["C", "2i", 0.1358, 0.1976, 0.3262], ["C", "2i", 0.1589, 0.0892, 0.9455], ["C", "2i", 0.1764, 0.5288, 0.3146], ["C", "2i", 0.1925, 0.6922, 0.9866], ["C", "2i", 0.2515, 0.5902, 0.069], ["C", "2i", 0.2684, 0.8509, 0.005], ["C", "2i", 0.2754, 0.2738, 0.2962], ["C", "2i", 0.2954, 0.4381, 0.2894], ["C", "2i", 0.3821, 0.6449, 0.1696], ["C", "2i", 0.3983, 0.9095, 0.1018], ["C", "2i", 0.4261, 0.392, 0.6302], ["C", "2i", 0.4466, 0.5259, 0.2559], ["C", "2i", 0.4548, 0.8067, 0.1843], ["C", "2i", 0.462, 0.5927, 0.803], ["H", "2i", 0.0326, 0.4727, 0.6279], ["H", "2i", 0.1082, 0.6488, 0.9161], ["H", "2i", 0.1281, 0.0861, 0.3395], ["H", "2i", 0.1761, 0.635, 0.2902], ["H", "2i", 0.2101, 0.4771, 0.0542], ["H", "2i", 0.3311, 0.3419, 0.6525], ["H", "2i", 0.3473, 0.2031, 0.2729], ["H", "2i", 0.3697, 0.5319, 0.8221], ["H", "2i", 0.3888, 0.4682, 0.5766], ["H", "2i", 0.4186, 0.6669, 0.7494], ["H", "2i", 0.4562, 0.0174, 0.1125], ["H", "2i", 0.4566, 0.1578, 0.7456], ["H", "2i", 0.4622, 0.3486, 0.1278], ["H", "2i", 0.475, 0.311, 0.594], ["O", "2i", 0.0045, 0.8258, 0.4502], ["O", "2i", 0.1342, 0.7844, 0.6337], ["O", "2i", 0.1515, 0.1393, 0.0364], ["O", "2i", 0.2117, 0.9488, 0.9147], ["Cl", "2i", 0.1061, 0.189, 0.8219], ["Cl", "2i", 0.3276, 0.9164, 0.531]]}}, "measured": ["Measured at 176 K: a = 8.260 Å, b = 8.394 Å, c = 12.045 Å, α = 94.45°, β = 105.43° and γ = 96.17° (Acta Crystallographica C, 1994; COD 2009855). The relaxed volume is 4.2% smaller. In the measured cell, the relaxed fractional coordinates put every atom but H within 0.08 Å of its measured place, and every H within 0.31 Å. A measured place of H is often rough, above all where it was found with X-rays, which hardly see H and put it too near the atom that it is bonded to."], "notes_on_the_results": {"notes": ["DFT reaches this structure both by itself and after a learned potential has taken the relaxation's first steps. No distortion of lower symmetry was looked for, except any that an order of spins or orbitals brings, so the crystal may be unstable against one.", "The strongest bonds, judged by their lengths, form separate C₁₇H₁₄O₄Cl₂ groups, and the shortest contact between those is H–H at 2.39 Å. Between atoms other than H it is O–O at 2.97 Å.", "No moments survive from a start with parallel spins.", "The band gap is indirect, from the zone-boundary point k = (0.5, 0, −0.5) to a point near k = (0.13, 0.27, 0.18). The least direct gap lies at a point near k = (0.2, 0.13, 0.2). Here k is in the reciprocal axes of the conventional cell."]}, "run_times": {"relaxation_and_ground_state": ["The learned potential PET-MAD, first guess at the structure, which DFT may not use (74 atoms): 57 s on 4 vCPUs (AMD EPYC).", "r²SCAN+rVV10 single point, 2 runs (74 atoms, 12 k-points, spin-polarised): 16 to 25 s each on 16 vCPUs.", "r²SCAN+rVV10 relaxation, 4 runs (74 atoms): from 8 s (12 k-points, 2 steps) to 54 s (72 k-points, 2 steps) on 16 vCPUs, summing to 2.0 min.", "r²SCAN+rVV10 single point with band energies, 2 runs (74 atoms, 12 k-points): 20 s (bands at 60 k-points) and 28 s (bands at 95 k-points) on 16 vCPUs (AMD EPYC).", "Together these used 60 vCPU-minutes."]}}